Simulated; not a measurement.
{"formula": "RbCeCr2O8", "space_group": "C2/m", "property": "a calculation that gave no result", "of": {"calculation": "magnetocrystalline anisotropy", "settings": {"functional": "r2SCAN", "self-consistent": false}}, "method": {"name": "magnetocrystalline anisotropy, for the crystal as relaxed in r²SCAN+U (U = 1 eV on Ce and 1 eV on Cr)", "program": "dft"}, "notes": ["The remaining notes are on the crystal's structure and ground state.", "In our tests on UO₂, CeO₂ and CeF₃, the gap in r²SCAN+U was about 1 to 3 eV too narrow (against the measured gaps in Chen and Kaltsoyannis, J. Phys. Chem. C 126, 11426, 2022; Lukens et al., Chemical Science, 2023; and Itoh et al., Journal of Luminescence, 2009).", "r²SCAN+U can choose the wrong magnetic order, or give one to a crystal that really has none."], "caution": "The crystal's structure or ground state is in some doubt; see the notes after the results.", "structure": {"cell": {"a": 9.123, "b": 5.865, "c": 8.535, "beta": 93.92}, "sites": [["Rb", "2a", 0, 0, 0], ["Ce", "2c", 0, 0, 0.5], ["Cr", "4i", 0.3804, 0, 0.7216], ["O", "4i", 0.2537, 0, 0.574], ["O", "4i", 0.3093, 0, 0.8875], ["O", "8j", 0.0176, 0.2675, 0.2936]], "relaxed_in": "r²SCAN+U (U = 1 eV on Ce and 1 eV on Cr)", "starting_structure": "a calculated one from the Alexandria database"}, "ground_state": {"method": "r²SCAN+U", "program": "dft", "energy_above_hull_meV_per_atom": 59, "magnetic_order": "ferromagnetic", "kind_of_order_is_decided_in_this_method": false}, "notes_on_the_results": {"notes": ["The anisotropy is not settled, since r²SCAN loses the gap that the crystal has in its ground state; and since the spins' response to spin–orbit coupling could not be solved in second variation. The finest k-mesh has 180 points, with a smearing of 0.1 eV.", "The remaining notes are on the crystal's structure and ground state.", "The magnetic order is undecided, since the lowest states are too close to rank with confidence."]}, "run_times": {"this_calculation": ["r²SCAN single point with force-theorem magnetic anisotropy, stopped by an error (12 atoms, 75 k-points, spin-polarised): 88 s on 16 vCPUs (Intel Xeon).", "r²SCAN single point (12 atoms, 75 k-points, spin-polarised): 5.3 min on 4 vCPUs (Intel Xeon).", "r²SCAN single point (12 atoms, 180 k-points, spin-polarised): 71 s on 16 vCPUs (AMD EPYC).", "pymatgen, Ewald sums of magnetic dipoles: 1 s on 4 vCPUs (AMD EPYC).", "Together these used 64 vCPU-minutes."]}}